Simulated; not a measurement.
{"formula": "ZnNiCr4S8", "space_group": "F-43m", "property": "phonon spectrum", "method": {"name": "harmonic phonons by finite displacements in r²SCAN", "program": "Our DFT code for the forces and phonopy 4.13 for the dynamical matrices, with our own scripts for the force constants, their interpolation and the sums", "known_error": "In our tests of r²SCAN, 11 of 136 crystals with a measured structure had an imaginary mode, and in 7 crystals whose lowest mode was at 20i to 73i cm⁻¹, VASP's lay within 9 cm⁻¹ of it. Those tests had phonopy's usual interpolation, and not this one, which hasn't been tested against measurement. It's least sure for the softest sound waves, which it can make too stiff or too soft, above all in layers, chains or molecules."}, "notes": ["The force constants are from frozen waves at 4 distinct wavevectors, on a superlattice that is at least 13 Å across.", "Its magnetic state has less symmetry than its space group, as has any distortion that comes with it, which can split modes, and where it makes two kinds of one named point, the softer is listed.", "The LO–TO splitting is from Born charges and ε∞ found by perturbation theory in our DFT code with PBEsol+U, on the crystal as relaxed in PBEsol+U, with a U of 2.8 eV on Cr and 6.2 eV on Ni, so the longitudinal modes and the highest frequency are less sure than the rest.", "The zone's boundary is listed only where a wave doubles the cell.", "The forces are those of its calculated ferrimagnetic order at 0 K.", "A negative frequency is an imaginary one.", "The remaining notes are on the crystal's structure and ground state.", "r²SCAN's large moments can open a gap in a chalcogenide or pnictide of Fe, Co or Ni that is really a metal, as FeSe is, though a real gap may also be over twice as wide.", "r²SCAN can choose the wrong magnetic order, or give one to a crystal that really has none."], "caution": "Some of these results are doubtful; see the notes after them.", "values": {"has_imaginary_modes": true, "most_imaginary_frequency_cm-1": -60, "most_imaginary_at": "L", "highest_frequency_cm-1": 396, "optical_frequencies_at_gamma_cm-1": [118, 118, 130, 132, 132, 139, 139, 144, 154, 196, 196, 222, 222, 243, 243, 248, 253, 253, 255, 281, 281, 297, 298, 299, 299, 301, 308, 308, 318, 318, 322, 340, 347, 347, 365, 369, 369, 371, 391], "frequencies_at_zone_boundary_cm-1": {"L": [-60, -60, 101, 101, 134, 134, 134, 137, 150, 150, 162, 174, 182, 182, 189, 230, 230, 236, 236, 263, 265, 265, 267, 287, 289, 289, 298, 298, 308, 308, 320, 320, 326, 327, 348, 348, 351, 358, 358, 368, 380, 396], "X": [-37, 86, 98, 98, 129, 129, 134, 146, 156, 162, 172, 178, 179, 180, 199, 204, 226, 234, 236, 256, 259, 273, 280, 286, 292, 293, 296, 302, 303, 308, 319, 322, 324, 338, 342, 346, 354, 356, 361, 364, 372, 377]}, "dispersion_cm-1": {"(ζ, 0, 0)": {"ζ = 0": [0, 0, 0, 118, 122, 131, 132, 133, 139, 139, 144, 154, 196, 196, 222, 223, 243, 243, 248, 253, 254, 255, 281, 282, 297, 298, 299, 299, 301, 307, 308, 318, 320, 329, 343, 347, 348, 366, 369, 371, 379, 391], "ζ = 1/2*": [32, 53, 83, 95, 120, 130, 131, 134, 146, 150, 157, 159, 184, 195, 217, 224, 233, 235, 245, 253, 264, 264, 269, 284, 291, 298, 299, 300, 302, 307, 315, 320, 321, 330, 342, 346, 352, 363, 366, 368, 373, 388], "ζ = 1": [-37, 86, 98, 98, 129, 129, 134, 146, 156, 162, 172, 178, 179, 180, 199, 204, 226, 234, 236, 256, 259, 273, 280, 286, 292, 293, 296, 302, 303, 308, 319, 322, 324, 338, 342, 346, 354, 356, 361, 364, 372, 377]}, "(ζ, ζ, 0)": {"ζ = 0": [0, 0, 0, 118, 124, 130, 132, 133, 139, 139, 144, 154, 196, 196, 222, 224, 243, 243, 248, 253, 254, 255, 281, 282, 297, 298, 299, 299, 301, 307, 308, 318, 322, 329, 340, 347, 348, 365, 369, 371, 379, 391], "ζ = 1/2*": [-7, 80, 94, 115, 121, 127, 129, 136, 143, 148, 156, 177, 183, 196, 209, 216, 224, 229, 248, 256, 257, 265, 277, 287, 289, 293, 297, 304, 305, 306, 316, 318, 321, 329, 337, 350, 352, 356, 362, 369, 376, 388], "ζ = 1": [-37, 86, 98, 98, 129, 129, 134, 146, 156, 162, 172, 178, 179, 180, 199, 204, 226, 234, 236, 256, 259, 273, 280, 286, 292, 293, 296, 302, 303, 308, 319, 322, 324, 338, 342, 346, 354, 356, 361, 364, 372, 377]}, "(ζ, ζ, ζ)": {"ζ = 0": [0, 0, 0, 118, 123, 131, 132, 133, 139, 139, 144, 154, 196, 196, 222, 224, 243, 243, 248, 253, 254, 255, 281, 282, 297, 298, 299, 299, 301, 307, 308, 318, 321, 329, 341, 347, 348, 366, 369, 371, 379, 391], "ζ = 1/4*": [16, 45, 83, 109, 116, 128, 129, 135, 137, 145, 157, 160, 193, 195, 219, 220, 235, 237, 245, 250, 261, 263, 275, 285, 289, 294, 299, 301, 303, 308, 313, 317, 319, 329, 339, 347, 353, 362, 364, 369, 379, 391], "ζ = 1/2": [-20, 73, 90, 103, 120, 125, 130, 136, 141, 164, 175, 177, 184, 188, 190, 213, 226, 231, 250, 257, 261, 267, 271, 286, 288, 290, 300, 300, 303, 308, 316, 317, 324, 326, 336, 347, 357, 358, 359, 365, 380, 394]}}, "density_of_states": {"bin_width_cm-1": 20, "percent_of_modes": [1, 1, 1, 1, 2, 3, 9, 6, 4, 5, 3, 6, 5, 6, 10, 12, 6, 9, 7, 2], "percent_imaginary": 1.1}, "mean_frequency_cm-1": null, "zero_point_energy_meV_per_atom": null, "vibrational_entropy_J_per_K_mol_atoms": null, "isochoric_heat_capacity_J_per_K_mol_atoms": null}, "structure": {"cell": {"a": 9.935}, "sites": [["Zn", "4a", 0, 0, 0], ["Ni", "4c", 0.25, 0.25, 0.25], ["Cr", "16e", 0.6243, 0.6243, 0.6243], ["S", "16e", 0.3824, 0.3824, 0.3824], ["S", "16e", 0.8654, 0.8654, 0.8654]], "relaxed_in": "r²SCAN", "starting_structure": "a calculated one, made by putting other elements into a structure from the Materials Project or the Crystallography Open Database and relaxing it with the learned potential PET-OMat"}, "ground_state": {"method": "r²SCAN", "program": "our DFT code", "energy_above_hull_meV_per_atom": 3, "magnetic_order": "ferrimagnetic"}, "notes_on_the_results": {"notes": ["For the interpolation, each force constant, apart from the dipoles' part, which is summed by Ewald's method, is shared among its pair's periodic images, with weights that fall as the seventh power of their distance, and the shares are then adjusted to meet Born and Huang's conditions of rotational invariance and zero stress. That leaves the modes at the superlattice's own wavevectors as they were calculated.", "There are imaginary modes at 3 of the 4 wavevectors that were calculated. The lowest calculated mode is 60i cm⁻¹ at L. It has 56% of its kinetic energy on S, 25% on Cr and 17% on Ni, and moves the atoms mostly across the wavevector. S moves furthest. So the crystal would distort at 0 K, unless zero-point motion prevents it. Heat can make such a structure stable, which harmonic phonons can't show.", "The optical frequencies at Γ are without the shift of the longitudinal modes, which takes none above the highest.", "The sums over the modes don't count as values, since they need every mode to be real. With every imaginary mode, which is 1.1% of all, taken as a real one of the same size, the sums over the zone give a mean frequency of 244 cm⁻¹, a zero-point energy of 45.4 meV per atom, and at 298 K an entropy of 25.4 and a heat capacity of 22.0 J/(K·mol of atoms).", "The dispersion's lines are in the reciprocal axes of the conventional cell, and run from Γ up to the wave that doubles the primitive cell. A point with * is interpolated, which is least sure for the lowest branches, and can make a real mode imaginary, or an imaginary one real. At ζ = 0 the longitudinal modes have their shift for that direction. The moments make some equivalent directions unlike. Each line is only one of those, and its indices don't say which.", "The remaining notes are on the crystal's structure and ground state.", "A distortion to a lower symmetry strains the crystal by up to 1.3% and shifts atoms by up to 0.05 Å, which is averaged out in the structure that is given."]}, "run_times": {"this_property": ["Our DFT code, r²SCAN single point, 84 runs (spin-polarised): from 20 s (14 atoms, 6×6×6 k-mesh) to 5.5 min (28 atoms, 108 k-points) on 16 vCPUs, summing to 2.6 h.", "Our DFT code, PBEsol+U single point, 3 runs (spin-polarised): from 23 s to 33 s (both of those: 28 atoms, 25 k-points) on 4 vCPUs (AMD EPYC), summing to 85 s.", "Our DFT code, PBEsol+U single point, 2 runs (28 atoms, spin-polarised): 24 s (108 k-points) and 29 s (128 k-points) on 16 vCPUs (AMD EPYC).", "Our DFT code, PBEsol+U search for the lowest filling of the orbitals (28 atoms, 16 k-points, spin-polarised, light settings): 2.6 min on 4 vCPUs (AMD EPYC).", "Our DFT code, PBEsol+U relaxation (28 atoms, 49 k-points, spin-polarised, 5 steps): 30 s on 16 vCPUs (AMD EPYC).", "Our DFT code, PBEsol+U single point with band energies (14 atoms, 196 k-points, bands at 66 k-points, spin-polarised): 26 s on 16 vCPUs (AMD EPYC).", "Our DFT code, PBEsol+U single point with band energies (14 atoms, 196 k-points, bands at 19 k-points, spin-polarised): 32 s on 4 vCPUs (AMD EPYC).", "Our DFT code, PBEsol+U DFPT permittivity and Born charges with their ground state (14 atoms, 98 k-points, 128-point k-mesh for the field's response in a reduced basis, spin-polarised): 3.8 min on 16 vCPUs (AMD EPYC).", "phonopy, phonon spectrum and thermal properties from given force constants (14 atoms): 6 s on 4 vCPUs (AMD EPYC).", "phonopy, phonon spectrum and thermal properties from given force constants (14 atoms): 43 s on 1 vCPU (Intel Xeon).", "phonopy, phonon density of states from given force constants (14 atoms): 19 s on 1 vCPU (Intel Xeon).", "phonopy, phonon dispersion from given force constants (14 atoms): 1 s on 1 vCPU (Intel Xeon).", "Together these used 43 vCPU-hours."]}}